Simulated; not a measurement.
{"formula": "ThAgAsO", "space_group": "P4/nmm", "property": "band gap", "method": {"name": "HSE06, without phonons or spin–orbit coupling, but for the values that name the coupling", "program": "dft", "known_error": "In our tests on 80 compounds of Cu or Ag, HSE06 missed the measured gap by 0.35 eV on average, and was usually too narrow."}, "notes": ["HSE06's band edges were sought on its k-mesh, at points where the ground state's bands lie at or near their edges, and where its own levels pointed to a narrower gap. So a place that symmetry doesn't fix is usually taken from those bands, and is only rough.", "The change that spin–orbit coupling makes to the gap is from HSE06 made self-consistent with it.", "Coordinates of k are in the reciprocal axes of the conventional cell.", "The remaining notes are on the crystal's structure and ground state.", "The ground state's two gaps alone don't show whether spin–orbit coupling has inverted the bands."], "values": {"band_gap_eV": 0.41, "gap_type": "indirect", "valence_top_at": "Γ", "conduction_bottom_at": "Z", "least_direct_gap_eV": 0.69, "least_direct_gap_at": "near k = (0, 0, 0.14)", "band_gap_with_spin_orbit_eV": 0.22, "least_direct_gap_with_spin_orbit_eV": 0.51}, "structure": {"origin_choice": 2, "cell": {"a": 4.025, "c": 9.055}, "sites": [["Th", "2c", 0.25, 0.25, 0.3523], ["Ag", "2a", 0.75, 0.25, 0], ["As", "2c", 0.25, 0.25, 0.7941], ["O", "2b", 0.75, 0.25, 0.5]], "relaxed_in": "r²SCAN", "starting_structure": "a calculated one from the Open Quantum Materials Database"}, "ground_state": {"method": "r²SCAN", "program": "dft", "energy_above_hull_meV_per_atom": 0, "band_gap_eV": 0.21, "band_gap_with_spin_orbit_eV": 0.07, "magnetic_order": "none"}, "run_times": {"this_property": ["HSE06 single point with band energies, 9 runs (8 atoms, 147 k-points): from 22 s (bands at 3 k-points) to 37 s (bands at 9 k-points) on 16 vCPUs (Intel Xeon), summing to 4.5 min.", "HSE06 single point (8 atoms, 147 k-points): 21 s on 16 vCPUs (Intel Xeon).", "HSE06+SOC single point with band energies, 4 runs (8 atoms, 147 k-points): from 1.8 min (bands at 2 k-points) to 4.1 min (bands at 8 k-points) on 32 vCPUs (Intel Xeon), summing to 11 min.", "Together these used 7.4 vCPU-hours."]}}